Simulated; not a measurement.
{"formula": "Pb2InAlS5", "space_group": "Cmc2_1", "property": "relaxed structure and formation energy", "method": {"name": "r²SCAN", "program": "dft", "known_error": "On compounds other than oxides and halides in our tests, it missed measured formation enthalpies by 0.06 eV per atom and volumes by 1.6% on average. Its competing phases and elements may have used any of our builds. Put on one zero, their energies agreed within 0.13 meV per atom in nine of ten, but about one magnetic run in fifty ended in another state."}, "notes": ["A learned potential took the relaxation's first steps, and DFT finished it. No distortion of lower symmetry was looked for, except any that an order of spins or orbitals brings, so the crystal may be unstable against one.", "The values with spin–orbit coupling rest on a further run, with no atom moved. All the others leave it out. In our tests on four compounds of Pb, formation energies lay 0.12 eV per atom below measured enthalpies on average without the coupling, and 0.03 below with it.", "The hull is built from a list of measured and predicted phases of these elements, in the same method. Most of those were relaxed by a learned potential and then loosely by DFT, which in a few left the potential's cell as it was.", "Without spin–orbit coupling, which lowers free atoms of Tl, Pb, Bi and Po, the cohesive energy is too high.", "A label such as Pb1 counts that element's sites, in the structure's order.", "Our list of phases has no other structure of this formula, so none was compared.", "Without spin–orbit coupling, the gap in r²SCAN of a compound of Pb, Bi or Po can be far wider than the real one, as it is in PbTe and Bi₂Te₃.", "With spin–orbit coupling a gap in r²SCAN is usually too narrow, so it needn't be nearer the real one than the gap without."], "values": {"formation_energy_eV_per_atom": -0.872, "energy_above_hull_meV_per_atom": 7, "cohesive_energy_eV_per_atom": 3.81, "band_gap_eV": 1.73, "gap_is_direct": false, "least_direct_gap_eV": 1.89, "density_g_per_cm3": 5.63, "volume_Å3_per_atom": 23.5, "magnetic_order": "none", "formation_energy_with_spin_orbit_eV_per_atom": -0.818, "band_gap_with_spin_orbit_eV": 1.24, "least_direct_gap_with_spin_orbit_eV": 1.68, "dimensions_of_bonding": 3, "is_polar": true, "nearest_neighbours_Å": {"Al–S": 2.21, "In–S": 2.58, "Pb–S": 2.79}, "neighbours": {"Pb1": "8 S (3 at 2.79 to 2.89 and 5 at 3.33 to 3.50 Å)", "Pb2": "6 S (2 at 2.83 and 4 at 3.10 Å) [PbS₆ trigonal prism; 1 more S at 3.51 Å]", "In": "6 S at 2.58 to 2.84 Å [InS₆ octahedron, uneven bonds, angles 82 to 95°]", "Al": "4 S (1 at 2.21, 1 at 2.28 and 2 at 2.31 Å) [AlS₄ tetrahedron, angles 104 to 115°]", "S1": "2 Al at 2.31 Å (112° apart), 1 In at 2.84 Å and 1 Pb at 3.40 Å", "S2": "2 In at 2.61 Å (94° apart) and 3 Pb (1 at 2.89 and 2 at 3.10 Å)", "S3": "1 Al at 2.28 Å and 2 In at 2.65 Å", "S4": "1 In at 2.58 Å and 4 Pb (2 at 2.79 and 2 at 3.10 Å)", "S5": "1 Al at 2.21 Å and 4 Pb (2 at 2.83 and 2 at 3.33 Å)"}, "shortest_distances_of_other_pairs_Å": {"In–Al": 3.45, "Pb–Pb": 3.83, "In–In": 3.83, "Al–Al": 3.83, "Pb–Al": 3.94, "Pb–In": 3.95}, "lowest_mixture_of_other_formulas": [{"formula": "PbAl2S4", "space_group": "Fddd", "share_of_atoms": 0.389, "formation_energy_eV_per_atom": -1.135, "structure_is_by_analogy": true}, {"formula": "PbIn2S4", "space_group": "Pnma", "share_of_atoms": 0.389, "formation_energy_eV_per_atom": -0.747, "structure_is_from": "the Materials Project"}, {"formula": "PbS", "space_group": "Fm-3m", "share_of_atoms": 0.222, "formation_energy_eV_per_atom": -0.666, "structure_is_from": "the Materials Project"}], "energy_above_that_mixture_meV_per_atom": 7}, "structure": {"cell": {"a": 3.829, "b": 17.523, "c": 12.609}, "sites": [["Pb", "4a", 0, 0.1248, 0], ["Pb", "4a", 0, 0.1234, 0.3482], ["In", "4a", 0, 0.2048, 0.6401], ["Al", "4a", 0, 0.4439, 0.2368], ["S", "4a", 0, 0.0426, 0.6365], ["S", "4a", 0, 0.29, 0.9991], ["S", "4a", 0, 0.3181, 0.282], ["S", "4a", 0, 0.3516, 0.6579], ["S", "4a", 0, 0.4918, 0.888]], "relaxed_in": "r²SCAN", "before_relaxation": {"source": "a calculated one from the Alexandria database", "space_group": "Cmc2_1", "cell": {"a": 3.847, "b": 17.623, "c": 12.652}, "sites": [["Pb", "4a", 0, 0.1224, 0], ["Pb", "4a", 0, 0.1236, 0.3479], ["In", "4a", 0, 0.2053, 0.6389], ["Al", "4a", 0, 0.444, 0.2358], ["S", "4a", 0, 0.0421, 0.6349], ["S", "4a", 0, 0.2888, 0.9971], ["S", "4a", 0, 0.3184, 0.2813], ["S", "4a", 0, 0.3523, 0.6591], ["S", "4a", 0, 0.4926, 0.8881]]}}, "notes_on_the_results": {"notes": ["Through its 8 S, Pb1 shares faces with 2 Pb, edges with 2 Pb, 3 In and 2 Al, and corners with 6 Pb, 3 In and 2 Al. Through its 6 S, Pb2 shares faces with 2 Pb, edges with 2 Pb and 1 In, and corners with 6 Pb (Pb–S–Pb 120 to 165°), 4 In and 2 Al. Through its 6 S, In shares edges with 4 Pb, 2 In and 2 Al, and corners with 7 Pb. Through its 4 S, Al shares edges with 2 Pb and 2 In, and corners with 4 Pb and 2 Al (Al–S–Al 112°).", "The formation energy is relative to fcc Pb, tetragonal In, fcc Al and orthorhombic S₈.", "No moments survive from a start with parallel spins.", "The band gap is indirect, from the zone-boundary point k = (0, 1, 0) to a point near k = (0.45, 1, 0). The least direct gap lies at a point near k = (0, 0.23, 0). Here k is in the reciprocal axes of the conventional cell."]}, "run_times": {"relaxation_and_ground_state": ["The learned potential PET-MAD, first guess at the structure, which DFT may not use (18 atoms): 15 s on 4 vCPUs (AMD EPYC).", "r²SCAN single point, 2 runs (18 atoms): 20 s (20 k-points) and 40 s (24 k-points, spin-polarised) on 4 vCPUs (Intel Xeon).", "r²SCAN relaxation (18 atoms, 24 k-points, 8 steps): 54 s on 4 vCPUs (Intel Xeon).", "r²SCAN relaxation (18 atoms, 120 k-points, 2 steps): 22 s on 16 vCPUs (Intel Xeon).", "r²SCAN single point with band energies, 2 runs (18 atoms, 24 k-points): 15 s (bands at 28 k-points) and 20 s (bands at 49 k-points) on 16 vCPUs.", "r²SCAN single point with band energies (18 atoms, 24 k-points, bands at 19 k-points): 35 s on 4 vCPUs (Intel Xeon).", "r²SCAN+SOC single point with band energies, 2 runs (18 atoms, 20 k-points): 16 s (bands at 13 k-points) and 24 s (with a search for the band edges over many further k-points) on 16 vCPUs (Intel Xeon).", "Together these used 37 vCPU-minutes."]}}